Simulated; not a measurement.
{"formula": "LaPd2As2", "space_group": "I4/mmm", "property": "Raman spectrum", "method": {"name": "harmonic modes at Γ, from force constants by perturbation theory in r²SCAN", "program": "The DFT code, with our own scripts for the modes and their symmetries", "known_error": "In our tests on 8 metals, half of 23 measured Raman lines were met within 2.1%, but three were 13 to 15% off."}, "notes": ["Only a few kinds of bond are examined in naming a mode's motion, so it may also stretch others.", "The lines' areas aren't calculated.", "The k-points can move a metal's low modes far: in our tests a denser mesh raised one by half in one metal, and made a large imaginary one real in another.", "The remaining notes are on the crystal's structure and ground state.", "A real form can lie above another if it is made at high pressure or temperature. DFT can also misrank two forms, as r²SCAN puts rutile above anatase, and hcp Co above bcc."], "caution": "Some of these results are doubtful; see the notes after them.", "structure": {"cell": {"a": 4.338, "c": 10.406}, "sites": [["La", "2a", 0, 0, 0], ["Pd", "4d", 0, 0.5, 0.25], ["As", "4e", 0, 0, 0.3794]], "relaxed_in": "r²SCAN", "starting_structure": "a calculated one from the Materials Project"}, "values": {"lines_allowed_by_symmetry": 4, "strongest_line_cm-1": null, "strongest_line_percent_of_area": null, "strongest_line_efficiency_1e-9_per_cm_per_sr": null, "total_efficiency_1e-9_per_cm_per_sr": null, "lines": [{"frequency_cm-1": 27, "symmetry": "Eg", "kinetic_energy_and_motion": "Pd 67%, As 33%"}, {"frequency_cm-1": 72, "symmetry": "B1g", "kinetic_energy_and_motion": "Pd 100%"}, {"frequency_cm-1": 188, "symmetry": "Eg", "kinetic_energy_and_motion": "As 67%, Pd 33%; stretches Pd–As"}, {"frequency_cm-1": 230, "symmetry": "A1g", "kinetic_energy_and_motion": "As 100%; stretches As–As and Pd–As"}], "optical_modes_by_where_symmetry_allows_them": {"Raman": "A1g + B1g + 2Eg", "infrared": "2A2u + 2Eu"}}, "ground_state": {"method": "r²SCAN", "program": "dft", "energy_above_hull_meV_per_atom": 24, "magnetic_order": "none"}, "notes_on_the_results": {"notes": ["In r²SCAN the crystal has no gap, so any laser would be in resonance.", "A separate calculation of its harmonic spectrum, by frozen waves, found no imaginary mode at its own wavevectors.", "The remaining notes are on the crystal's structure and ground state.", "The crystal lies 24 meV per atom above another structure of this formula, one built by analogy with a form of LaNi₂As₂, in space group P4/nmm."]}, "run_times": {"this_property": ["r²SCAN DFPT Γ-point phonons with their ground state (5 atoms, 864 k-points): 1.9 min on 16 vCPUs (AMD EPYC)."]}}